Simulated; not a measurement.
{"formula": "Ca3SbO6", "space_group": "R-3", "property": "pair of antisites", "of": {"defect": "Ca and Sb on each other's sites", "charge": 0}, "method": {"name": "r²SCAN supercell, relaxed in a fixed cell", "program": "dft", "known_error": "It wasn't checked against measurement; in our tests larger cells changed it by up to 0.52 eV, and may change it by more where the two atoms aren't neighbours or leave their sites."}, "notes": ["Two nearby atoms of unlike elements, from among Ca and Sb, were exchanged in a ferromagnetic supercell of 60 atoms that repeats every 9.5 Å, and all atoms were relaxed in the fixed cell.", "An element's sites are numbered in the order in which the structure lists them.", "The values leave out spin–orbit coupling.", "The remaining notes are on the crystal's structure and ground state.", "r²SCAN can give a metal moments that are too large, or that the real one lacks, and can choose the wrong order."], "caution": "The crystal's structure or ground state is in some doubt; see the notes after the results.", "structure": {"cell": {"a": 9.488, "c": 11.078}, "sites": [["Ca", "18f", 0.0381, 0.2682, 0.2073], ["Sb", "3a", 0, 0, 0], ["Sb", "3b", 0, 0, 0.5], ["O", "18f", 0.026, 0.1783, 0.8918], ["O", "18f", 0.0288, 0.1906, 0.4045]], "relaxed_in": "r²SCAN", "starting_structure": "a calculated one from the Alexandria database"}, "values": {"energy_to_exchange_two_nearby_atoms_eV": 1.87}, "ground_state": {"method": "r²SCAN", "program": "dft", "energy_above_hull_meV_per_atom": 56, "magnetic_order": "ferromagnetic"}, "notes_on_the_results": {"notes": ["The cheapest pair is Ca–Sb2 (3.43 Å), whose exchange takes 1.87 eV.", "The mean distance to the atoms that were nearest to each site goes from 2.36 to 2.04 Å with Sb on Ca's site (6 O) and from 1.99 to 2.28 Å with Ca on Sb2's site (6 O). The distances that shorten by 0.4 Å or more, to under 3.6 Å, are 2 O–Sb from 2.42 to 1.98 Å, 3 O–O from 3.15 to 2.63 Å, 1 O–O from 3.37 to 2.87 Å, 1 O–O from 3.55 to 2.99 Å, 1 O–O from 3.99 to 3.07 Å, 1 O–O from 3.67 to 3.12 Å and 1 more, which may include new bonds. One O atom moves by 0.7 Å.", "A learned potential (PET-OMat) gave DFT its first guesses, and found no other low minimum by pushing the atoms around this pair, leaving aside any in which it goes back. Also relaxed: Ca–Sb1 (3.31 Å), 0.62 eV higher. That comparison is only on the relaxation's coarser k-points.", "The remaining notes are on the crystal's structure and ground state.", "The crystal's carriers and moments are those of holes in its anions' p bands. A functional without exact exchange spreads such holes too far, and so can a hybrid on the same symmetric structure. A real crystal would probably trap them, on single anions or in bonds between two, and not be a magnetic metal."]}, "run_times": {"this_property": ["The learned potential PET-OMat, relaxations of a supercell with an antisite pair (60 atoms, 2 defect positions): 51 s on 16 vCPUs (AMD EPYC).", "r²SCAN relaxation in a fixed cell, 3 runs (60 atoms, 18 k-points, spin-polarised): from 76 s (5 steps) to 2.5 min (8 steps) on 16 vCPUs, summing to 6.0 min.", "r²SCAN single point, 2 runs (spin-polarised): 2.4 min (20 atoms, 540 k-points) and 7.2 min (60 atoms, 180 k-points) on 16 vCPUs (AMD EPYC).", "r²SCAN single point (20 atoms, 54 k-points, spin-polarised): 27 s on 4 vCPUs (Intel Xeon).", "Together these used 4.4 vCPU-hours.", "Its runs, timed or not, include those on the perfect crystal."]}}